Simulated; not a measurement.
{"formula": "CdO", "space_group": "Fm-3m", "property": "a first look at the phonon spectrum and its stability", "method": {"name": "harmonic phonons in a learned potential, starting from the crystal as relaxed in r²SCAN", "program": "the learned potential PET-MAD", "settings": {"potential": "PET-MAD"}, "run_in": "PET-MAD", "by_quantity": ["standard entropy: PET-MAD, harmonic, on a structure that the potential relaxed and DFT didn't, at 298 K", "heat capacity: PET-MAD, harmonic, at constant volume, on a structure that the potential relaxed and DFT didn't, at 298 K", "highest phonon at Γ without LO–TO splitting: PET-MAD, harmonic, on a structure that the potential relaxed and DFT didn't"], "in_general": "The potential, and not DFT, relaxes the crystal. Force constants come from moving each atom in a supercell. A potential has no electric fields or spins, so the LO–TO splitting is missing. In PET-MAD, 14 of 217 non-magnetic crystals known at room temperature have imaginary modes, and nine in ten of the stable ones' entropies lie within 8% of measured ones (CRC Handbook; Robie and Hemingway, 1995). The potential gives the forces, and no DFT is run. Our own scripts relax the crystal, and find the force constants and frequencies at the calculated wavevectors. phonopy interpolates, and the scripts sum over its modes."}, "notes": ["Dispersion: every mode's frequency in cm⁻¹ along three lines from Γ, in the reciprocal axes of the conventional cell, up to the wave that doubles the primitive cell. A point with * is interpolated."], "structure": {"cell": {"a": 4.706}, "sites": [["Cd", "4a", 0, 0, 0], ["O", "4b", 0.5, 0.5, 0.5]], "relaxed_in": "r²SCAN", "starting_structure": "a measured one from the Crystallography Open Database"}, "values": {"has_no_imaginary_phonon_by_a_learned_potential": true, "lowest_optical_phonon_at_Γ_(negative_if_imaginary)_by_a_learned_potential_in_cm⁻¹": 273, "highest_phonon_at_Γ_without_the_LO_shift_by_a_learned_potential_in_cm⁻¹": 273, "lowest_phonon_among_the_waves_that_double_the_cell_(negative_if_imaginary)_by_a_learned_potential_in_cm⁻¹": 100, "most_imaginary_phonon_(negative_or_0_if_there_is_none)_by_a_learned_potential_in_cm⁻¹": 0, "top_of_the_phonon_spectrum_by_a_learned_potential_in_cm⁻¹": 480, "mean_phonon_frequency_by_a_learned_potential_in_cm⁻¹": 234, "ratio_of_the_lowest_phonon_gap's_upper_edge_to_its_lower_(1_if_there_is_no_gap)_by_a_learned_potential": 1.06, "zero-point_energy_by_a_learned_potential_in_meV_per_atom": 43.5, "vibrational_entropy_at_298_K_by_a_learned_potential_in_J/(K·mol_of_atoms)": 27.4, "harmonic_heat_capacity_at_298_K_by_a_learned_potential_in_J/(K·mol_of_atoms)": 22.0}, "notes_on_the_results": {"notes": ["Harmonic phonons in the learned potential PET-MAD, which learned r²SCAN, from moving each atom in a supercell at least 16 Å across. The potential itself relaxed the crystal, to 13.03 Å³ per atom, and every value here is for that structure, which DFT didn't relax.", "Stability: no mode is imaginary at the wavevectors that were calculated, and the interpolation finds none between them, though it can miss a weak instability to a uniform strain.", "At Γ the optical modes are at 273 (×3) cm⁻¹. The whole spectrum's top is 480 cm⁻¹.", "On the zone's boundary, where a wave doubles the cell, the lowest mode at each point is 100 cm⁻¹ at X and 111 cm⁻¹ at L. The softest has 94% of its kinetic energy on Cd, and moves the atoms mostly across the wavevector. Cd moves furthest.", "Branches, with each element's share of their kinetic energy: 3 from 0 to 210 cm⁻¹ (96% Cd); 3 from 223 to 480 cm⁻¹ (96% O). The gap between them is 13 cm⁻¹ wide, and the frequency of its upper edge is 1.06 times that of its lower edge.", "The mean frequency is 234 cm⁻¹. By element it is 133 for Cd and 335 for O. At 298 K the root-mean-square displacement along one axis is 0.074 Å for Cd and 0.085 Å for O.", "The zero-point energy is 43.5 meV per atom, and the vibrational free energy, with it, is 2 meV per atom at 298 K, −111 at 600 K and −320 at 1000 K. At 298 K the entropy is 27.4 and the heat capacity at constant volume 22.0 J/(K·mol of atoms), which is 88% of 3R. These leave out anharmonicity, thermal expansion and any part of the electrons or spins.", "Along (ζ, 0, 0), ζ = 0: 0 (×3), 273 (×3); ζ = 1/4*: 51 (×2), 85, 290 (×2), 385; ζ = 1/2: 76 (×2), 151, 306 (×2), 431; ζ = 3/4*: 94 (×2), 165, 325 (×2), 414; ζ = 1: 100 (×2), 157, 334 (×2), 406.", "Along (ζ, ζ, 0), ζ = 0: as above; ζ = 1/4: 63, 64, 120, 245, 294, 459; ζ = 1/2: 110, 113, 178, 230, 343, 444; ζ = 3/4: 107, 146, 149, 297, 388, 389; ζ = 1: 100 (×2), 157, 334 (×2), 406.", "Along (ζ, ζ, ζ), ζ = 0: as above; ζ = 1/8*: 43 (×2), 78, 271 (×2), 393; ζ = 1/4*: 76 (×2), 142, 258 (×2), 479; ζ = 3/8*: 101 (×2), 195, 238 (×2), 472; ζ = 1/2: 111 (×2), 210, 229 (×2), 476."]}, "run_times": {"this_calculation": ["The learned potential PET-MAD, relaxation, and finite-displacement phonons in a supercell (256 atoms, 12 displacements): 22 s on 4 vCPUs (AMD EPYC).", "phonopy, phonon spectrum and thermal properties from given force constants (2 atoms): 2 s on 4 vCPUs (AMD EPYC).", "phonopy, phonon dispersion from given force constants (2 atoms): 1 s on 4 vCPUs (AMD EPYC).", "Together these used 1.7 vCPU-minutes."]}}